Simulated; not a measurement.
{"formula": "ZrSiO4", "space_group": "I4_1/amd", "property": "a dopant's or impurity's charge states, levels and formation energy", "of": {"defect": "interstitial Pt"}, "series": ["Guests between the atoms in ZrSiO4 (I4_1/amd)", "Pt between the atoms in different crystals"], "results": {"r²SCAN": {"method": {"name": "r²SCAN supercell at one k-point, searched from several starting structures in PBEsol, corrected for its size, and set against HSE06's band edges, with the energies of the states that are stable or nearly so from a larger supercell of 252 atoms", "program": "VASP 6.6.1 for the supercells and the alignment of the band edges, and our DFT code for the host's permittivities, gap in HSE06 and competing phases, with our own scripts for the search, the relaxations and the size correction", "known_error": "As it's run here, against 10 measured levels of interstitials (all in Si or Ge), this method was 0.08 eV off on average, or 7% of the gap (18% at worst), where guessing mid-gap is 27% off. Any that it didn't find in the gap (2) count as at its edge. That passed our mark. As it's run here, against 33 measured levels of 4d and 5d metals on a site (21 in Si or Ge), this method was 0.18 eV off on average, or 14% of the gap (35% at worst), and mostly too high, where guessing mid-gap is 26% off. Any that it didn't find in the gap (5) count as at its edge. That passed our mark. The tests of the method as it's run here weren't blind: the calculation, and our rules for which values count, were refined after results on those cases had been seen, though nothing was fitted to them. Formation energies were checked only for 8 interstitial 3d metals in Si, and were 0.43 eV (16%) from measured ones on average, and mostly too low.", "formation_energies": "They are VASP's, all lowered by 0.09 eV, which is our DFT code's difference from it on single points at a charge of 0, each with its own elements. That is because VASP's PAW files here are lighter. At a charge of +4 the shifted energy still lies about 0.19 eV above our DFT code's."}, "values": {"host_band_gap_in_HSE06_eV": 6.45, "stable_charges": [4, 3, 2, 1, 0, -2, -3, -4], "further_charges_may_be_stable": true, "transition_levels": [{"charges": "+4/+3", "above_valence_band_eV": 1.41, "below_conduction_band_eV": 5.04}, {"charges": "+3/+2", "above_valence_band_eV": 1.61, "below_conduction_band_eV": 4.84}, {"charges": "+2/+1", "above_valence_band_eV": 2.86, "below_conduction_band_eV": 3.59}, {"charges": "+1/0", "above_valence_band_eV": 2.92, "below_conduction_band_eV": 3.53}, {"charges": "0/-2", "above_valence_band_eV": 4.93, "below_conduction_band_eV": 1.52}, {"charges": "-2/-3", "above_valence_band_eV": 6.25, "below_conduction_band_eV": 0.2}, {"charges": "-3/-4", "above_valence_band_eV": 6.34, "below_conduction_band_eV": 0.1}], "formation_energy_with_fermi_level_at_valence_band_top_eV": {"+4": -2.54, "+3": -1.13, "+2": 0.48, "+1": 3.34, "0": 6.26, "-1": 11.72, "-2": 16.11, "-3": 22.36, "-4": 28.71}, "formation_energy_with_fermi_level_in_mid_gap_eV": 6.26, "growth_for_these_energies": {"favours_the_defect": "most", "chemical_potentials_from_elements_at_0_K_eV": {"Pt": 0.0}, "in_equilibrium_with": ["elemental Pt"]}, "unpaired_electrons": {"+4": 0, "+3": 1, "+2": 0, "+1": 1, "0": 0, "-2": 0, "-3": 1, "-4": 0}, "capture_of_a_carrier": {"charge_before": 1, "captures": "electron", "zero_phonon_line_eV": 3.53, "relaxation_energy_eV": 1.54, "mean_phonon_energy_meV": 60, "huang_rhys_factor": 25.6, "classical_barrier_to_nonradiative_capture_eV": 0.64, "emission_peak_if_radiative_eV": 1.99, "emission_width_at_300_K_eV": 0.79}}, "bader_charges": {"method": "Bader's partition of r²SCAN's density in our DFT code, on VASP's structures and spins, in units of e. They are usually much smaller than formal charges.", "by_the_cell's_charge": {"+4": {"guest": 1.49, "nearest_neighbours": [{"element": "O", "count": 6, "mean_charge": -1.32, "in_the_perfect_crystal": -1.52}]}, "+3": {"guest": 1.13, "nearest_neighbours": [{"element": "O", "count": 6, "mean_charge": -1.37, "in_the_perfect_crystal": -1.52}]}, "+2": {"guest": 0.73, "nearest_neighbours": [{"element": "O", "count": 4, "mean_charge": -1.36, "in_the_perfect_crystal": -1.52}]}, "+1": {"guest": 0.26, "nearest_neighbours": [{"element": "Si", "count": 1, "mean_charge": 3.28, "in_the_perfect_crystal": 3.32}, {"element": "O", "count": 4, "mean_charge": -1.41, "in_the_perfect_crystal": -1.52}]}, "0": {"guest": -0.28, "nearest_neighbours": [{"element": "Si", "count": 2, "mean_charge": 3.27, "in_the_perfect_crystal": 3.32}, {"element": "O", "count": 2, "mean_charge": -1.34, "in_the_perfect_crystal": -1.52}]}, "−2": {"guest": -1.0, "nearest_neighbours": [{"element": "Zr", "count": 3, "mean_charge": 2.62, "in_the_perfect_crystal": 2.77}, {"element": "Si", "count": 2, "mean_charge": 3.24, "in_the_perfect_crystal": 3.32}, {"element": "O", "count": 4, "mean_charge": -1.51, "in_the_perfect_crystal": -1.52}]}, "−3": {"guest": -1.15, "nearest_neighbours": [{"element": "Zr", "count": 3, "mean_charge": 2.49, "in_the_perfect_crystal": 2.77}, {"element": "Si", "count": 2, "mean_charge": 3.24, "in_the_perfect_crystal": 3.32}, {"element": "O", "count": 3, "mean_charge": -1.52, "in_the_perfect_crystal": -1.52}]}, "−4": {"guest": -1.71, "nearest_neighbours": [{"element": "Zr", "count": 4, "mean_charge": 2.56, "in_the_perfect_crystal": 2.77}, {"element": "Si", "count": 2, "mean_charge": 3.04, "in_the_perfect_crystal": 3.32}, {"element": "O", "count": 4, "mean_charge": -1.47, "in_the_perfect_crystal": -1.52}]}}}, "second_code": {"method": "Our DFT code repeated the stable states in r²SCAN as single points on VASP's structures and spins, with its own PAW files and its own energies of the elements. It then searched each for a lower electronic state, with the spin free and the atoms held. The structures, the band edges, any change in a larger supercell and any hydrogen-like estimate are taken from the first calculation, so those aren't checked.", "levels_above_valence_band": {"(+4/+3)": {"VASP_eV": 1.41, "dft_eV": 1.48, "difference_as_percent_of_the_gap": 1.2}, "(+3/+2)": {"VASP_eV": 1.61, "dft_eV": 1.64, "difference_as_percent_of_the_gap": 0.5}, "(+2/+1)": {"VASP_eV": 2.86, "dft_eV": 2.92, "difference_as_percent_of_the_gap": 0.9}, "(+1/0)": {"VASP_eV": 2.92, "dft_eV": 2.94, "difference_as_percent_of_the_gap": 0.4}, "(0/−2)": {"VASP_eV": 4.93, "dft_eV": 4.96, "difference_as_percent_of_the_gap": 0.5}, "(−2/−3)": {"VASP_eV": 6.25, "dft_eV": 6.24, "difference_as_percent_of_the_gap": -0.2}, "(−3/−4)": {"VASP_eV": 6.34, "dft_eV": 6.41, "difference_as_percent_of_the_gap": 1.0}}, "formation_energy_from_the_elements_in_mid_gap": {"VASP_eV": 6.35, "dft_eV": 6.26, "difference_as_percent": -1.4}, "search_by_charge": {"+4": "It found no state more than 0.05 eV lower.", "+3": "It found no state more than 0.05 eV lower.", "+2": "It found no state more than 0.05 eV lower.", "+1": "It found no state more than 0.05 eV lower.", "0": "It found no state more than 0.05 eV lower.", "−2": "It found no state more than 0.05 eV lower.", "−3": "It found no state more than 0.05 eV lower.", "−4": "It found no state more than 0.05 eV lower."}}, "g0w0": {"method": "Our DFT code ran G₀W₀ from r²SCAN, without spin–orbit coupling, on the host's own cell, with a k-mesh of 3×3×3, and on the defect's closed shells, with the supercell's 96 sites and one k-point. A closed shell's quasiparticle gives the level with the atoms held, and our own code corrects that for the cell's size, taking its charge as a point. VASP's energy of the relaxation that follows is added where an electron leaves, and subtracted where one arrives. A level that takes several electrons at once is the mean of its steps. These levels weren't converged in the cell's size or checked against measurements, and a d or f level can depend strongly on the functional from which G₀W₀ starts.", "host's_gap_eV": 7.19, "levels": {"(+4/+3)": {"r²SCAN's_level_as_percent_of_HSE06's_gap": 22, "G₀W₀'s_level_above_its_valence_band_eV": 1.51, "as_percent_of_its_gap": 21, "steps": [{"from_charge": 4, "to_charge": 3, "G₀W₀'s_level_with_the_atoms_held_eV": 3.2, "r²SCAN's_relaxation_energy_eV": 1.64, "change_in_a_larger_supercell_eV": -0.05}]}, "(+3/+2)": {"r²SCAN's_level_as_percent_of_HSE06's_gap": 25, "G₀W₀'s_level_above_its_valence_band_eV": 1.69, "as_percent_of_its_gap": 24, "steps": [{"from_charge": 2, "to_charge": 3, "G₀W₀'s_level_with_the_atoms_held_eV": 0.49, "r²SCAN's_relaxation_energy_eV": 1.26, "change_in_a_larger_supercell_eV": -0.07}]}, "(+2/+1)": {"r²SCAN's_level_as_percent_of_HSE06's_gap": 44, "G₀W₀'s_level_above_its_valence_band_eV": 3.04, "as_percent_of_its_gap": 42, "steps": [{"from_charge": 2, "to_charge": 1, "G₀W₀'s_level_with_the_atoms_held_eV": 4.7, "r²SCAN's_relaxation_energy_eV": 1.62, "change_in_a_larger_supercell_eV": -0.04}]}, "(+1/0)": {"r²SCAN's_level_as_percent_of_HSE06's_gap": 45, "G₀W₀'s_level_above_its_valence_band_eV": 3.14, "as_percent_of_its_gap": 44, "steps": [{"from_charge": 0, "to_charge": 1, "G₀W₀'s_level_with_the_atoms_held_eV": 1.95, "r²SCAN's_relaxation_energy_eV": 1.19, "change_in_a_larger_supercell_eV": -0.01}]}, "(0/−2)": {"r²SCAN's_level_as_percent_of_HSE06's_gap": 76, "G₀W₀'s_level_above_its_valence_band_eV": 5.33, "as_percent_of_its_gap": 74, "steps": [{"from_charge": 0, "to_charge": -1, "G₀W₀'s_level_with_the_atoms_held_eV": 6.73, "r²SCAN's_relaxation_energy_eV": 0.74}, {"from_charge": -2, "to_charge": -1, "G₀W₀'s_level_with_the_atoms_held_eV": 3.17, "r²SCAN's_relaxation_energy_eV": 1.51, "change_in_a_larger_supercell_eV": 0.01}]}, "(−2/−3)": {"r²SCAN's_level_as_percent_of_HSE06's_gap": 97, "G₀W₀'s_level_above_its_valence_band_eV": 6.81, "as_percent_of_its_gap": 95, "steps": [{"from_charge": -2, "to_charge": -3, "G₀W₀'s_level_with_the_atoms_held_eV": 7.31, "r²SCAN's_relaxation_energy_eV": 0.55, "change_in_a_larger_supercell_eV": 0.06}]}, "(−3/−4)": {"r²SCAN's_level_as_percent_of_HSE06's_gap": 98, "G₀W₀'s_level_above_its_valence_band_eV": 6.72, "as_percent_of_its_gap": 93, "steps": [{"from_charge": -4, "to_charge": -3, "G₀W₀'s_level_with_the_atoms_held_eV": 4.9, "r²SCAN's_relaxation_energy_eV": 1.77, "change_in_a_larger_supercell_eV": 0.05}]}}}}, "HSE06": {"method": {"name": "HSE06 supercell at one k-point, with the atoms relaxed from where r²SCAN left them after a search in PBEsol, and corrected for its size, with r²SCAN's changes of energy in a larger supercell of 252 atoms", "program": "Our DFT code, after the semilocal runs in VASP 6.6.1, with our own scripts for the search, the relaxations and the size correction", "known_error": "As it's run here, against 9 measured levels of interstitials (all in Si or Ge), this method was 0.13 eV off on average, or 12% of the gap (28% at worst), where guessing mid-gap is 26% off. Any that it didn't find in the gap (2) count as at its edge. That missed our pass mark, since it lacked over a fifth of the levels. It gave no value for 1 more. As it's run here, against 33 measured levels of 4d and 5d metals on a site (21 in Si or Ge), this method was 0.12 eV off on average, or 10% of the gap (32% at worst), and mostly too high, where guessing mid-gap is 26% off. Any that it didn't find in the gap (6) count as at its edge. That passed our mark. The tests of the method as it's run here weren't blind: the calculation, and our rules for which values count, were refined after results on those cases had been seen, though nothing was fitted to them."}, "values": {"host_band_gap_eV": 6.46, "stable_charges": [4, 3, 2, 1, 0, -2, -3], "further_charges_may_be_stable": true, "transition_levels": [{"charges": "+4/+3", "above_valence_band_eV": 1.44, "below_conduction_band_eV": 5.01}, {"charges": "+3/+2", "above_valence_band_eV": 1.56, "below_conduction_band_eV": 4.9}, {"charges": "+2/+1", "above_valence_band_eV": 3.01, "below_conduction_band_eV": 3.45}, {"charges": "+1/0", "above_valence_band_eV": 3.01, "below_conduction_band_eV": 3.44}, {"charges": "0/-2", "above_valence_band_eV": 5.02, "below_conduction_band_eV": 1.44}, {"charges": "-2/-3", "above_valence_band_eV": 6.3, "below_conduction_band_eV": 0.16}], "capture_of_a_carrier": {"charge_before": 1, "captures": "electron", "zero_phonon_line_eV": 3.44, "relaxation_energy_eV": 1.6, "mean_phonon_energy_meV": 62, "huang_rhys_factor": 25.6, "classical_barrier_to_nonradiative_capture_eV": 0.53, "emission_peak_if_radiative_eV": 1.84, "emission_width_at_300_K_eV": 0.81}}}, "DD-RSH-CAM": {"method": {"name": "DD-RSH-CAM supercell at one k-point, with the atoms relaxed from where r²SCAN left them after a search in PBEsol, and corrected for its size, with r²SCAN's changes of energy in a larger supercell of 252 atoms", "program": "Our DFT code, after the semilocal runs in VASP 6.6.1, with our own scripts for the search, the relaxations and the size correction", "known_error": "As it's run here, against 9 measured levels of interstitials (all in Si or Ge), this method was 0.23 eV off on average, or 20% of the gap (54% at worst), and mostly too high, where guessing mid-gap is 26% off. Any that it didn't find in the gap (2) count as at its edge. That missed our pass mark, since it lacked over a fifth of the levels. It gave no value for 1 more. As it's run here, against 31 measured levels of 4d and 5d metals on a site (21 in Si or Ge), this method was 0.17 eV off on average, or 13% of the gap (32% at worst), and mostly too high, where guessing mid-gap is 25% off. Any that it didn't find in the gap (6) count as at its edge. That passed our mark. It gave no value for 2 more. The tests of the method as it's run here weren't blind: the calculation, and our rules for which values count, were refined after results on those cases had been seen, though nothing was fitted to them."}, "values": {"host_band_gap_eV": 8.0, "stable_charges": [4, 3, 2, 1, 0, -2, -3], "further_charges_may_be_stable": true, "transition_levels": [{"charges": "+4/+3", "above_valence_band_eV": 2.41, "below_conduction_band_eV": 5.59}, {"charges": "+3/+2", "above_valence_band_eV": 2.55, "below_conduction_band_eV": 5.45}, {"charges": "+2/+1", "above_valence_band_eV": 3.98, "below_conduction_band_eV": 4.01}, {"charges": "+1/0", "above_valence_band_eV": 4.22, "below_conduction_band_eV": 3.78}, {"charges": "0/-2", "above_valence_band_eV": 6.08, "below_conduction_band_eV": 1.92}, {"charges": "-2/-3", "above_valence_band_eV": 7.31, "below_conduction_band_eV": 0.69}], "capture_of_a_carrier": {"charge_before": 2, "captures": "electron", "zero_phonon_line_eV": 4.01, "relaxation_energy_eV": 1.82, "mean_phonon_energy_meV": 74, "huang_rhys_factor": 24.5, "classical_barrier_to_nonradiative_capture_eV": 0.66, "emission_peak_if_radiative_eV": 2.19, "emission_width_at_300_K_eV": 0.92}}}}, "agreement": "The functionals r²SCAN, HSE06 and DD-RSH-CAM agree that this defect can turn positive (a donor level) or negative (an acceptor level), but not on its charges: in r²SCAN it is stable at a charge of +4, +3, +2, +1, 0, −2, −3 and −4; in HSE06 and DD-RSH-CAM at +4, +3, +2, +1, 0, −2 and −3. A level counts here however deep it is, and needn't dope the crystal. Further charges may be stable in each. Of the levels that can be compared, (+4/+3) differs most: r²SCAN, HSE06 and DD-RSH-CAM put it 22%, 22% and 30% of the way up their gaps, and differ by 8% of the gap. These results aren't independent: the hybrids start from r²SCAN's structures and spins, or from each other's, and try no other charge, and r²SCAN takes HSE06's band edges.", "formation_energy_from_the_elements_in_mid_gap": {"about": "The guest comes from its element at 0 K, and any atom that it replaces returns to its own, so no compound limits their chemical potentials. The Fermi level is in the middle of HSE06's gap, and each method has its own lowest charge there. The elements have r²SCAN's structures and magnetic orders in each method, but for weak moments and moves worth under 0.05 eV, and any change that r²SCAN found in a larger supercell is added in each. Unless it's noted otherwise, the r²SCAN and rev-vdW-DF2 values are VASP's, shifted by our DFT code's difference from it on single points in r²SCAN. The HSE06 value comes from the same code and supercells as its levels, with no dispersion forces. The rev-vdW-DF2 value comes from single points in VASP on r²SCAN's structures and spins, at each charge within 0.5 eV of the lowest in r²SCAN. HSE06's and rev-vdW-DF2's formation energies haven't been checked against measurements. HSE06's value rests on elemental Pt, and a hybrid is poorly suited to a metal with partly filled d bands.", "r²SCAN": {"program": "VASP, shifted towards our DFT code", "charge": 0, "energy_eV": 6.26}, "HSE06": {"program": "our DFT code", "charge": 0, "energy_eV": 6.15, "by_charge_with_fermi_level_at_valence_band_top_eV": {"+4": -2.88, "+3": -1.44, "+2": 0.12, "+1": 3.13, "0": 6.15, "−2": 16.19, "−3": 22.49}}, "rev-vdW-DF2": {"program": "VASP, shifted towards our DFT code", "charge": 0, "energy_eV": 6.02}, "agreement": {"on_the_sign": "they agree", "spread_eV": 0.24, "spread_as_percent_of_the_mean_size": 4}}, "explaining_quantities": {"about": "These are for the first supercell, and the charges that came out stable, except those whose energy is only an estimate. Each functional relaxes from the last one's structure, and stops once it's predicted to gain under 8 meV more (16 in r²SCAN, after its first step), so distances may be a few hundredths of an Å off its own minimum, or still the last one's. One k-point can split bonds that should be equal, by as much as 6% for a soft centre in a narrow gap, and so a splitting of that size doesn't show a real distortion. A guest's move off its site may be false too. Orbitals are Kohn–Sham ones at the supercell's one k-point, which misses the band edges, and count from that functional's own valence-band top with no correction for the cell's charge, so they aren't transition levels. The nearest atoms needn't all be bonded.", "host_band_edges_on_r²SCAN's_structure_with_the_mean_potentials_aligned": {"r²SCAN": {"valence_band_top_eV": 0.0, "conduction_band_bottom_eV": 5.23}, "HSE06": {"valence_band_top_eV": -0.82, "conduction_band_bottom_eV": 5.63}}, "host_static_permittivity_in_r²SCAN_principal_values": [11.9, 12.6, 12.6], "r²SCAN": {"moments_and_shares": "within VASP's atomic spheres", "by_charge": {"+4": {"nearest_atoms_Å": {"O": [1.99, 2.0, 2.02, 2.02, 2.03, 2.04]}, "largest_move_of_a_host_atom_Å": 0.45, "the_cell's_moment_μB": 0, "highest_filled_orbital": {"eV": -0.14, "percent_on_the_guest": 1}, "lowest_empty_orbital": {"eV": 2.33, "percent_on_the_guest": 56}}, "+3": {"nearest_atoms_Å": {"O": [1.99, 2.01, 2.05, 2.07, 2.26, 2.34]}, "largest_move_of_a_host_atom_Å": 0.36, "the_cell's_moment_μB": 1, "moment_on_the_guest_μB": 0.56, "highest_filled_orbital": {"eV": 0.86, "percent_on_the_guest": 52}, "lowest_empty_orbital": {"eV": 2.18, "percent_on_the_guest": 61}}, "+2": {"nearest_atoms_Å": {"O": [1.98, 2.02, 2.04, 2.09], "Si": [2.47]}, "largest_move_of_a_host_atom_Å": 0.36, "the_cell's_moment_μB": 0, "highest_filled_orbital": {"eV": 0.99, "percent_on_the_guest": 56}, "lowest_empty_orbital": {"eV": 3.28, "percent_on_the_guest": 60}}, "+1": {"nearest_atoms_Å": {"O": [2.01, 2.06, 2.35, 2.36, 2.48], "Si": [2.38]}, "largest_move_of_a_host_atom_Å": 0.42, "the_cell's_moment_μB": 1, "moment_on_the_guest_μB": 0.62, "highest_filled_orbital": {"eV": 1.8, "percent_on_the_guest": 57}, "lowest_empty_orbital": {"eV": 3.01, "percent_on_the_guest": 65}}, "0": {"nearest_atoms_Å": {"O": [2.01, 2.01], "Si": [2.36, 2.36]}, "largest_move_of_a_host_atom_Å": 0.42, "the_cell's_moment_μB": 0, "highest_filled_orbital": {"eV": 1.7, "percent_on_the_guest": 56}, "lowest_empty_orbital": {"eV": 4.89, "percent_on_the_guest": 9}}, "-2": {"nearest_atoms_Å": {"Si": [2.21], "O": [2.35, 2.42, 2.55, 2.65, 2.7], "Zr": [2.43, 2.76]}, "largest_move_of_a_host_atom_Å": 1.46, "the_cell's_moment_μB": 0, "highest_filled_orbital": {"eV": 2.25, "percent_on_the_guest": 43}, "lowest_empty_orbital": {"eV": 4.94, "percent_on_the_guest": 7}}, "-3": {"nearest_atoms_Å": {"Si": [2.21], "O": [2.4, 2.43, 2.65, 2.7, 2.76], "Zr": [2.46]}, "largest_move_of_a_host_atom_Å": 1.45, "the_cell's_moment_μB": 1, "moment_on_the_guest_μB": 0.05, "highest_filled_orbital": {"eV": 4.48, "percent_on_the_guest": 12}, "lowest_empty_orbital": {"eV": 5.26, "percent_on_the_guest": 4}}, "-4": {"nearest_atoms_Å": {"Si": [2.33, 2.33], "O": [2.52, 2.52, 2.7, 2.7], "Zr": [2.69, 2.69]}, "largest_move_of_a_host_atom_Å": 1.33, "the_cell's_moment_μB": 0, "highest_filled_orbital": {"eV": 3.26, "percent_on_the_guest": 26}, "lowest_empty_orbital": {"eV": 4.83, "percent_on_the_guest": 11}}}}, "HSE06": {"moments_and_shares": "Hirshfeld's and Voronoi's, in our DFT code", "by_charge": {"+4": {"nearest_atoms_Å": {"O": [1.98, 1.98, 1.99, 2.0, 2.02, 2.02]}, "largest_move_of_a_host_atom_Å": 0.47, "the_cell's_moment_μB": 0, "highest_filled_orbital": {"eV": -0.14, "percent_on_the_guest": 0}, "lowest_empty_orbital": {"eV": 3.82, "percent_on_the_guest": 47}}, "+3": {"nearest_atoms_Å": {"O": [1.97, 1.99, 2.02, 2.05, 2.24, 2.31]}, "largest_move_of_a_host_atom_Å": 0.4, "the_cell's_moment_μB": 1, "moment_on_the_guest_μB": 0.56, "highest_filled_orbital": {"eV": 1.0, "percent_on_the_guest": 42}, "lowest_empty_orbital": {"eV": 3.6, "percent_on_the_guest": 53}}, "+2": {"nearest_atoms_Å": {"O": [1.96, 2.0, 2.02, 2.08]}, "largest_move_of_a_host_atom_Å": 0.34, "the_cell's_moment_μB": 0, "highest_filled_orbital": {"eV": 1.14, "percent_on_the_guest": 47}, "lowest_empty_orbital": {"eV": 4.97, "percent_on_the_guest": 49}}, "+1": {"nearest_atoms_Å": {"O": [2.0, 2.04, 2.33, 2.35, 2.46], "Si": [2.4]}, "largest_move_of_a_host_atom_Å": 0.4, "the_cell's_moment_μB": 1, "moment_on_the_guest_μB": 0.62, "highest_filled_orbital": {"eV": 2.12, "percent_on_the_guest": 48}, "lowest_empty_orbital": {"eV": 4.53, "percent_on_the_guest": 54}}, "0": {"nearest_atoms_Å": {"O": [1.99, 1.99], "Si": [2.36, 2.37]}, "largest_move_of_a_host_atom_Å": 0.39, "the_cell's_moment_μB": 0, "highest_filled_orbital": {"eV": 2.1, "percent_on_the_guest": 47}, "lowest_empty_orbital": {"eV": 6.06, "percent_on_the_guest": 7}}, "-2": {"nearest_atoms_Å": {"Si": [2.21], "O": [2.33, 2.4, 2.53, 2.63, 2.72], "Zr": [2.44, 2.75]}, "largest_move_of_a_host_atom_Å": 1.49, "the_cell's_moment_μB": 0, "highest_filled_orbital": {"eV": 2.78, "percent_on_the_guest": 33}, "lowest_empty_orbital": {"eV": 6.17, "percent_on_the_guest": 6}}, "-3": {"nearest_atoms_Å": {"Si": [2.21], "O": [2.38, 2.39, 2.62, 2.69], "Zr": [2.45]}, "largest_move_of_a_host_atom_Å": 1.46, "the_cell's_moment_μB": 1, "moment_on_the_guest_μB": 0.07, "highest_filled_orbital": {"eV": 5.08, "percent_on_the_guest": 10}, "lowest_empty_orbital": {"eV": 6.46, "percent_on_the_guest": 5}}}}, "DD-RSH-CAM": {"moments_and_shares": "Hirshfeld's and Voronoi's, in our DFT code", "by_charge": {"+4": {"nearest_atoms_Å": {"O": [1.96, 1.96, 1.97, 1.97, 2.01, 2.01]}, "largest_move_of_a_host_atom_Å": 0.49, "the_cell's_moment_μB": 0, "highest_filled_orbital": {"eV": -0.12, "percent_on_the_guest": 1}, "lowest_empty_orbital": {"eV": 5.73, "percent_on_the_guest": 47}}, "+3": {"nearest_atoms_Å": {"O": [1.96, 1.98, 2.0, 2.05, 2.24, 2.3]}, "largest_move_of_a_host_atom_Å": 0.43, "the_cell's_moment_μB": 1, "moment_on_the_guest_μB": 0.59, "highest_filled_orbital": {"eV": 0.95, "percent_on_the_guest": 40}, "lowest_empty_orbital": {"eV": 5.42, "percent_on_the_guest": 54}}, "+2": {"nearest_atoms_Å": {"O": [1.96, 1.99, 2.01, 2.08]}, "largest_move_of_a_host_atom_Å": 0.33, "the_cell's_moment_μB": 0, "highest_filled_orbital": {"eV": 1.3, "percent_on_the_guest": 48}, "lowest_empty_orbital": {"eV": 6.76, "percent_on_the_guest": 48}}, "+1": {"nearest_atoms_Å": {"O": [2.01, 2.05, 2.32, 2.36, 2.47], "Si": [2.43]}, "largest_move_of_a_host_atom_Å": 0.4, "the_cell's_moment_μB": 1, "moment_on_the_guest_μB": 0.67, "highest_filled_orbital": {"eV": 2.29, "percent_on_the_guest": 48}, "lowest_empty_orbital": {"eV": 6.44, "percent_on_the_guest": 54}}, "0": {"nearest_atoms_Å": {"O": [2.0, 2.0], "Si": [2.37, 2.38]}, "largest_move_of_a_host_atom_Å": 0.37, "the_cell's_moment_μB": 0, "highest_filled_orbital": {"eV": 2.58, "percent_on_the_guest": 50}, "lowest_empty_orbital": {"eV": 7.57, "percent_on_the_guest": 7}}, "-2": {"nearest_atoms_Å": {"Si": [2.22], "O": [2.33, 2.41, 2.53, 2.61, 2.73], "Zr": [2.43, 2.73]}, "largest_move_of_a_host_atom_Å": 1.53, "the_cell's_moment_μB": 0, "highest_filled_orbital": {"eV": 3.29, "percent_on_the_guest": 34}, "lowest_empty_orbital": {"eV": 7.7, "percent_on_the_guest": 5}}, "-3": {"nearest_atoms_Å": {"Si": [2.22], "O": [2.37, 2.42, 2.61, 2.66, 2.77], "Zr": [2.44, 2.76]}, "largest_move_of_a_host_atom_Å": 1.49, "the_cell's_moment_μB": 1, "moment_on_the_guest_μB": 0.06, "highest_filled_orbital": {"eV": 5.56, "percent_on_the_guest": 8}, "lowest_empty_orbital": {"eV": 8.02, "percent_on_the_guest": 3}}}}}, "structure": {"host": {"relaxed_in": "r²SCAN", "relaxed_by": "our DFT code", "origin_choice": 2, "cell": {"a": 6.623, "c": 5.988}, "sites": [["Zr", "4a", 0, 0.75, 0.125], ["Si", "4b", 0, 0.25, 0.375], ["O", "16h", 0, 0.066, 0.1958]], "starting_structure": "a measured one from the Crystallography Open Database"}, "defect_in_r²SCAN": {"supercell_vectors_Å": [[6.623, -6.623, 5.988], [6.623, 6.623, 5.988], [-6.623, -6.623, 5.988]], "the_16_nearest_atoms_from_the_guest_by_charge_Å": {"+4": [["O", -1.96, 0.27, -0.25], ["O", 1.96, 0.27, 0.24], ["O", -0.37, 1.41, 1.4], ["O", 0.37, 1.4, -1.4], ["O", -0.38, -1.62, 1.17], ["O", 0.39, -1.61, -1.18], ["Si", -1.89, 1.66, 0.74], ["Si", 1.89, 1.66, -0.75], ["Zr", -1.88, -1.97, -0.86], ["Zr", 1.88, -1.97, 0.85], ["O", 1.69, -0.57, 2.62], ["O", -1.69, -0.57, -2.63], ["Si", -1.68, -1.74, 2.25], ["Si", 1.69, -1.74, -2.26], ["Zr", 1.79, 1.57, 2.31], ["Zr", -1.78, 1.57, -2.31]], "+3": [["O", 1.96, 0.27, 0.2], ["O", -1.98, 0.24, -0.26], ["O", -0.41, 1.39, 1.45], ["O", 0.39, -1.66, -1.18], ["O", -0.44, -1.89, 1.16], ["O", 0.45, 1.52, -1.71], ["Si", 1.83, 1.64, -0.82], ["Si", -1.89, 1.61, 0.72], ["Zr", 1.81, -1.99, 0.8], ["Zr", -1.85, -2.0, -0.83], ["O", 1.65, -0.61, 2.59], ["O", -1.69, -0.61, -2.64], ["Zr", 1.76, 1.53, 2.27], ["O", 1.77, 2.72, 0.35], ["O", -1.81, 2.71, -0.41], ["Zr", -1.75, 1.53, -2.34]], "+2": [["O", -1.96, 0.23, -0.16], ["O", 1.99, 0.19, 0.33], ["O", 0.47, 1.37, -1.44], ["O", -0.38, -1.65, 1.23], ["Si", -1.67, 1.55, 0.94], ["O", 0.49, -2.18, -1.09], ["Si", 1.92, 1.56, -0.63], ["O", -0.44, 1.64, 2.04], ["Zr", -1.71, -2.03, -0.72], ["Zr", 1.84, -2.04, 0.87], ["O", -1.6, -0.68, -2.53], ["Zr", -1.71, 1.47, -2.17], ["O", -1.66, 2.66, -0.24], ["O", 1.82, 2.67, 0.5], ["O", 1.71, -0.67, 2.73], ["Zr", 1.74, 1.47, 2.44]], "+1": [["O", -1.99, 0.2, -0.19], ["O", 2.02, 0.21, 0.34], ["O", 0.59, 1.52, -1.69], ["O", -0.35, -1.95, 1.28], ["Si", -1.61, 1.5, 0.92], ["O", 0.53, -2.16, -1.09], ["Si", 1.9, 1.55, -0.67], ["O", -0.41, 1.66, 2.06], ["Zr", -1.66, -2.04, -0.69], ["Zr", 1.82, -2.03, 0.86], ["O", -1.56, -0.7, -2.54], ["Zr", -1.63, 1.43, -2.17], ["O", -1.61, 2.64, -0.24], ["O", 1.81, 2.65, 0.48], ["O", 1.72, -0.69, 2.73], ["Zr", 1.76, 1.44, 2.41]], "0": [["O", -1.98, 0.17, -0.3], ["O", 1.98, 0.18, 0.3], ["Si", -1.64, 1.48, 0.82], ["Si", 1.65, 1.48, -0.82], ["O", 0.44, -2.2, -1.19], ["O", -0.44, -2.21, 1.2], ["O", 0.51, 1.74, -1.99], ["O", -0.5, 1.74, 2.0], ["Zr", -1.7, -2.06, -0.77], ["Zr", 1.71, -2.06, 0.78], ["O", -1.68, 2.61, -0.34], ["Zr", -1.65, 1.39, -2.27], ["O", 1.69, 2.61, 0.35], ["Zr", 1.66, 1.39, 2.27], ["O", -1.62, -0.73, -2.64], ["O", 1.62, -0.73, 2.64]], "-2": [["Si", 1.35, 1.48, -0.93], ["O", -0.89, -1.95, 0.97], ["O", -2.33, 0.38, -0.53], ["Zr", 1.38, -1.91, 0.57], ["O", -0.03, -2.1, -1.44], ["O", -1.04, 1.76, 1.68], ["O", 2.57, 0.81, 0.18], ["Zr", 1.27, 1.5, 1.93], ["O", 0.05, 1.76, -2.15], ["Si", -2.23, 1.63, 0.56], ["O", 1.36, -0.59, 2.46], ["Zr", -2.1, -1.82, -0.98], ["O", 1.21, 2.83, 0.04], ["Si", 1.2, -1.84, -2.46], ["O", 2.44, -1.81, -1.4], ["Si", -2.12, -1.81, 2.03]], "-3": [["Si", 1.43, 1.45, -0.86], ["O", -2.32, 0.42, -0.46], ["O", -0.78, -2.02, 1.09], ["Zr", 1.43, -1.91, 0.6], ["O", -0.96, 1.75, 1.74], ["O", 0.15, -2.31, -1.38], ["O", 0.14, 1.78, -2.1], ["Si", -2.16, 1.64, 0.62], ["O", 2.66, 0.79, 0.25], ["Zr", -1.94, -1.81, -0.9], ["Zr", 1.35, 1.49, 1.97], ["O", 1.42, -0.6, 2.51], ["O", 1.32, 2.83, 0.08], ["Si", 1.31, -1.89, -2.4], ["O", 2.56, -1.8, -1.35], ["Si", -2.02, -1.84, 2.1]], "-4": [["Si", -1.78, 1.33, 0.72], ["Si", 1.78, 1.33, -0.72], ["O", 0.43, -2.17, -1.2], ["O", -0.44, -2.17, 1.2], ["Zr", -1.72, -1.93, -0.74], ["Zr", 1.71, -1.93, 0.74], ["O", 0.59, 1.73, -1.98], ["O", -0.59, 1.74, 1.98], ["O", -2.91, 0.56, -0.44], ["O", 2.91, 0.57, 0.44], ["Zr", 1.59, 1.41, 2.15], ["Zr", -1.59, 1.41, -2.15], ["O", -1.68, 2.69, -0.28], ["O", 1.68, 2.69, 0.28], ["O", -1.68, -0.67, -2.65], ["O", 1.68, -0.67, 2.65]]}}}, "notes": {"on all the methods": ["Charges from +4 to −4 were calculated, in a supercell of 96 atoms whose images lie 11.1 Å apart. There, at one mean-value k-point, away from Γ, VASP relaxed 131 defect structures with PBEsol, and then, with r²SCAN, the best at each charge that the defect held. A relaxation stops, often at its first step in the second functional, once it is predicted to gain under 4 meV more in the first or 8 meV in the second (16 after its first step), and that gain is counted. One that runs out of steps may have up to 50 meV left. The size correction (after Kumagai and Oba) uses a static permittivity of 11.9 to 12.6 by axis. Of the structures in PBEsol, 72 began from random places, at charges of +4, +3, +2, +1, 0, −2, −3 and −4. Where PBEsol left other forms near the best there, the lowest few were relaxed in r²SCAN too. Last, 22 in PBEsol began from the best structure of a nearby charge. That stage found no clearly lower state that is counted.", "No charge more positive than +4 was calculated, though it may reach one, so a level may be missing, and the formation energy too high.", "Only its likeliest places and some random ones were calculated, so a lower one may have been missed.", "A guest that takes a host atom's site, and leaves that atom between the others, can count as this defect too, but the search often misses such forms. The values aren't compared with those of the two as separate defects, which may cost less.", "Only the nearest neighbours are listed, so longer bonds may be left out.", "Every value leaves out spin–orbit coupling, which in r²SCAN hardly changes the host's gap. It is strong in the 5d shell of Pt, so any level or spin that involves that shell is less sure.", "The host was relaxed with its symmetry kept. On a coarser k-mesh that both codes took, VASP's gap with the supercell's PAW files differs from our DFT code's in HSE06 by +0.007 eV (+0.1%), and in DD-RSH-CAM by +0.024 eV (+0.3%).", "DD-RSH-CAM's share of exact exchange comes from the electronic permittivity in r²SCAN, and wasn't made self-consistent. Fitted to the screening in the random-phase approximation on r²SCAN's bands, its inverse range is 1.47 Å⁻¹.", "The search can still miss a lower structure. In 91 settled defects of a random sample, twelve further random starting structures at each charge that they held lowered the least energy at some Fermi level by over 0.1 eV in 11, in r²SCAN's first supercell. The median of those falls was 0.4 eV (17% of the gap), and the largest 1.9 eV. Counting unstable charges too, 27 of 424 states fell by over 0.1 eV. This record's values include no such further random structures.", "To scale any error here, 0.1 eV is 1.6% of this crystal's gap in HSE06. The tests and other runs of ours that the methods' notes cite mostly used earlier builds of the programs."], "on r²SCAN": ["Aligned by the mean electrostatic potential, HSE06's valence-band top lies 0.82 eV below r²SCAN's, and its conduction-band bottom 0.40 eV above r²SCAN's, whose gap is 5.23 eV with the supercell's settings. Unless it is said below, a deep level stays put while those edges move, so its depth changes by that edge's shift.", "With r²SCAN, VASP also relaxed the states that are stable or nearly so in a larger supercell, of 252 atoms whose images lie 14.5 Å apart, and corrected them likewise. That changed their energies by +0.11 eV at +4, +0.05 eV at +3, −0.01 eV at +2, −0.05 eV at +1, −0.06 eV at 0, −0.06 eV at −1, −0.05 eV at −2, 0.00 eV at −3 and +0.06 eV at −4. The results include those changes, while the structures and the relaxation that follows a capture are the first cell's. Any other charge takes the change of the nearest one that was repeated. Counting from the valence-band top, the first cell alone gave (+4/+3) at 1.46 eV; (+3/+2) at 1.67 eV; (+2/+1) at 2.91 eV; (+1/0) at 2.92 eV; (0/−2) at 4.93 eV; (−2/−3) at 6.19 eV; (−3/−4) at 6.29 eV.", "The level (0/−2) takes more than one electron at once (negative U), and there the charge −1 lies 0.53 eV higher.", "At a charge of +4, it has 6 O at 1.99 to 2.04 Å. At a charge of +3, with one unpaired electron and 58% of the atoms' spin on one Pt, it has 6 O at 1.99 to 2.34 Å. At a charge of +2, it has 4 O at 1.98 to 2.09 Å. At a charge of +1, with one unpaired electron and 64% of the atoms' spin on one Pt, it has 4 O at 2.01 to 2.36 Å and 1 Si at 2.38 Å. At a charge of 0, it has 2 O at 2.01 Å and 2 Si at 2.36 Å.", "At a charge of +1 the defect can capture an electron from the conduction-band bottom, which frees 3.53 eV. The atoms then move, by 3.2 amu^½ Å in mass-weighted distance, and give 1.54 eV to phonons, so the emission peaks at 1.99 eV. Of that relaxation, 0.33 eV is the correction for the cell's size, mostly for the ions' polarisation beyond it. The motion and its forces are only those within the cell. By the forces that set off that motion, the phonons' mean energy is 60 meV, and so the Huang–Rhys factor is 26. That makes the band 0.72 eV wide at half its height in the cold, and 0.79 eV at 300 K. The two states' parabolas cross 0.64 eV up, which is the classical barrier to capture without light. Any error in HSE06's gap passes into these energies. Stiff modes rule the phonons' mean energy, so the Huang–Rhys factor is a lower bound. This isn't the light of a transition within Pt's own d or f shells, which wasn't calculated. The electron is taken from its band's edge, though by this method it first traps itself in this crystal, by 0.57 eV, which would lower the zero-phonon line by as much. In our tests of an earlier version of this method in GaN, emission peaks were 0.15 to 0.9 eV too low, or 4 to 26% of its gap.", "Where Pt has a partly filled d or f shell, its levels are less sure, since r²SCAN misplaces such a shell. That near the conduction-band bottom, and at so high a charge, (−2/−3) and (−3/−4) may not lie in the gap at all, given the error of the correction for the cell's size. The search stops at a charge of −4, though the defect may have room for more electrons. So a level may be missing, and the formation energy too high where the Fermi level is high.", "With the Fermi level less than 0.63 eV above the valence-band top its energy is below zero, so it would form until it had pushed the Fermi level back.", "The size correction reaches 3.3 eV in the first supercell, so the energy at a charge of +4 and +3 is less sure. The level (−2/−3) lies inside r²SCAN's own conduction band, and would leave the gap if it moved with that edge to HSE06's. The level (−3/−4) lies inside r²SCAN's own conduction band, and would leave the gap if it moved with that edge to HSE06's. By this method, the last electron at a charge of −3 and −4 is bound hardly more deeply, if at all, than one that traps itself in the perfect crystal, which gains 0.57 eV with its self-interaction avoided. So it may belong or pass to the host, and those charges may not be stable. The charges +3, +1 and −3 are stable by 0.10 eV at most, which is within this method's error, so they may not all be stable. Its structure at a charge of −2, −3 and −4 isn't described here, and may differ by bonds that are broken or made. HSE06 often makes so wide a gap too narrow, by a few tenths of an eV or, in the widest, by over 2 eV, so levels may lie further from one edge or both than is given, and one just inside the true gap may be missed. The edges' error also passes into the formation energies of charged states, and of those with a shallow or localised carrier.", "The chemical potentials rest on energies at 0 K in r²SCAN, by our DFT code, of the elements, the host and any competing phases, each relaxed within its symmetry and searched for lower magnetic states in small cells. Those phases were picked from lists of known and predicted crystals by earlier calculations and learned potentials' estimates, so one may have been missed. Unmeasured cells that seem to be only the host with a little of the guest weren't counted."], "on HSE06": ["Our DFT code then relaxed the perfect cell and nine of the defect's structures in HSE06, on the same lattice. The perfect cell's atoms moved by up to 0.01 Å, which gained 0.01 eV, and the defect's structures were given the same moves beforehand. The valence-band top and the gap of 6.46 eV are HSE06's by our DFT code for the crystal's own cell, whose atoms were relaxed likewise, but on a k-mesh and with its symmetry kept. That widened the gap by 0.01 eV.", "At each structure's end our DFT code searched for a lower electronic state, with the net spin free. The atoms were held in that search, so it can miss a state that is lower only once they have moved. For the states that count it found none more than 0.03 eV lower.", "With r²SCAN, VASP also relaxed the states that are stable or nearly so in a larger supercell, of 252 atoms whose images lie 14.5 Å apart, and corrected them likewise. That changed their energies by +0.11 eV at +4, +0.05 eV at +3, −0.01 eV at +2, −0.05 eV at +1, −0.06 eV at 0, −0.06 eV at −1, −0.05 eV at −2, 0.00 eV at −3 and +0.06 eV at −4. HSE06 wasn't run in that cell, and its energies at those charges are given the same changes. Any other charge takes the change of the nearest one that was repeated.", "As the Fermi level rises through the gap, the defect's charge goes from +4 to +3, then +2, then +1, then 0, then −2, then −3. (+4/+3) lies 1.44 eV above the valence-band top and 5.01 eV below the conduction-band bottom. (+3/+2) lies 1.56 eV above the valence-band top and 4.90 eV below the conduction-band bottom. (+2/+1) lies 3.01 eV above the valence-band top and 3.45 eV below the conduction-band bottom. (+1/0) lies 3.01 eV above the valence-band top and 3.44 eV below the conduction-band bottom. (0/−2) lies 5.02 eV above the valence-band top and 1.44 eV below the conduction-band bottom. It takes more than one electron at once (negative U), and there the charge −1 lies 0.63 eV higher. (−2/−3) lies 6.30 eV above the valence-band top and 0.16 eV below the conduction-band bottom.", "Counting from the valence-band top, the study from r²SCAN's energies, in HSE06's gap of 6.45 eV on r²SCAN's structure, has (+4/+3) at 1.41 eV; (+3/+2) at 1.61 eV; (+2/+1) at 2.86 eV; (+1/0) at 2.92 eV; (0/−2) at 4.93 eV; (−2/−3) at 6.25 eV; (−3/−4) at 6.34 eV.", "At a charge of +4, it has 6 O at 1.98 to 2.02 Å. At a charge of +3, with one unpaired electron and 56% of the atoms' spin on one Pt, it has 6 O at 1.97 to 2.31 Å. At a charge of +2, it has 4 O at 1.96 to 2.08 Å. At a charge of +1, with one unpaired electron and 62% of the atoms' spin on one Pt, it has 4 O at 2.00 to 2.35 Å and 1 Si at 2.40 Å. At a charge of 0, it has 2 O at 1.99 Å and 2 Si at 2.37 Å.", "At a charge of −4 it can rearrange, but the best such structure that was found misses being stable by 0.00 eV where it comes nearest: it has 2 Si at 2.32 Å, 4 O at 2.50 to 2.69 Å and 4 Zr at 2.69 to 3.02 Å, and 2 O atoms have moved 1.3 Å away from it.", "The defect's own relaxation in HSE06 gained 0.05 eV at +4, 0.04 eV at +3, 0.03 eV at +2, 0.02 eV at +1, 0.02 eV at 0, 0.08 eV at −1, 0.04 eV at −2, 0.03 eV at −3 and 0.03 eV at −4.", "At a charge of +1 the defect can capture an electron from the conduction-band bottom, which frees 3.44 eV. The atoms then move, by 3.1 amu^½ Å in mass-weighted distance, and give 1.60 eV to phonons, so the emission peaks at 1.84 eV. Of that relaxation, 0.34 eV is the correction for the cell's size, mostly for the ions' polarisation beyond it. The motion and its forces are only those within the cell. By the forces that set off that motion, the phonons' mean energy is 62 meV, and so the Huang–Rhys factor is 26. That makes the band 0.74 eV wide at half its height in the cold, and 0.81 eV at 300 K. The two states' parabolas cross 0.53 eV up, which is the classical barrier to capture without light. Any error in HSE06's gap passes into these energies. Stiff modes rule the phonons' mean energy, so the Huang–Rhys factor is a lower bound. This isn't the light of a transition within Pt's own d or f shells, which wasn't calculated. This hybrid's light, as it's calculated here, wasn't checked against measurement.", "Where Pt has a partly filled d or f shell, its levels are less sure, since its starting structures and spins come from semilocal functionals, and a hybrid too can misplace such a shell. That near the conduction-band bottom, and at so high a charge, (−2/−3) may not lie in the gap at all, given the error of the correction for the cell's size.", "The charges +3 and +1 are stable by 0.06 eV at most, which is within this method's error, so they may not all be stable. In the study in r²SCAN, the last electron at a charge of −3 is bound hardly more deeply, if at all, than one that traps itself in the perfect crystal, which gains 0.57 eV with its self-interaction avoided. So it may belong or pass to the host, and that charge may not be stable. HSE06 often makes so wide a gap too narrow, by a few tenths of an eV or, in the widest, by over 2 eV, so levels may lie further from one edge or both than is given, and one just inside the true gap may be missed.", "The search was cut short on the side of more negative charges, so one that isn't counted may be stable near the conduction band."], "on DD-RSH-CAM": ["Our DFT code then relaxed the perfect cell and nine of the defect's structures in DD-RSH-CAM, on the same lattice. The perfect cell's atoms moved by up to 0.01 Å, which gained 0.12 eV, and the defect's structures were given the same moves beforehand. The valence-band top and the gap of 8.00 eV are DD-RSH-CAM's by our DFT code for the crystal's own cell, whose atoms were relaxed likewise, but on a k-mesh and with its symmetry kept. That narrowed the gap by 0.01 eV. DD-RSH-CAM's share of exact exchange falls from 100% at short range to 26% at long range, which is the inverse of the crystal's electronic permittivity, and is half way between at 0.3 Å. Where a band edge is made of d levels whose shell isn't full, DD-RSH-CAM's gap can be far too wide: by 1 to 3 eV in the monoxides from MnO to NiO (Liu et al., 2020, J. Phys.: Condens. Matter 32, 015502). In our tests it is 0.7 eV too wide in TiO₂, whose shell is empty, and in LiCoO₂, whose cobalt has no moment, it is 6.5 eV where HSE06 gives 4.2.", "At each structure's end our DFT code searched for a lower electronic state, with the net spin free. The atoms were held in that search, so it can miss a state that is lower only once they have moved. For the states that count it found none more than 0.03 eV lower.", "With r²SCAN, VASP also relaxed the states that are stable or nearly so in a larger supercell, of 252 atoms whose images lie 14.5 Å apart, and corrected them likewise. That changed their energies by +0.11 eV at +4, +0.05 eV at +3, −0.01 eV at +2, −0.05 eV at +1, −0.06 eV at 0, −0.06 eV at −1, −0.05 eV at −2, 0.00 eV at −3 and +0.06 eV at −4. DD-RSH-CAM wasn't run in that cell, and its energies at those charges are given the same changes. Any other charge takes the change of the nearest one that was repeated.", "As the Fermi level rises through the gap, the defect's charge goes from +4 to +3, then +2, then +1, then 0, then −2, then −3. (+4/+3) lies 2.41 eV above the valence-band top and 5.59 eV below the conduction-band bottom. (+3/+2) lies 2.55 eV above the valence-band top and 5.45 eV below the conduction-band bottom. (+2/+1) lies 3.98 eV above the valence-band top and 4.01 eV below the conduction-band bottom. (+1/0) lies 4.22 eV above the valence-band top and 3.78 eV below the conduction-band bottom. (0/−2) lies 6.08 eV above the valence-band top and 1.92 eV below the conduction-band bottom. It takes more than one electron at once (negative U), and there the charge −1 lies 0.64 eV higher. (−2/−3) lies 7.31 eV above the valence-band top and 0.69 eV below the conduction-band bottom.", "Counting from the valence-band top, the study from r²SCAN's energies, in HSE06's gap of 6.4 eV, has (+4/+3) at 1.41 eV; (+3/+2) at 1.61 eV; (+2/+1) at 2.86 eV; (+1/0) at 2.92 eV; (0/−2) at 4.93 eV; (−2/−3) at 6.25 eV; (−3/−4) at 6.34 eV. That puts (+4/+3) 5.04 eV, (+3/+2) 4.84 eV, (+2/+1) 3.59 eV, (+1/0) 3.53 eV, (0/−2) 1.52 eV, (−2/−3) 0.20 eV and (−3/−4) 0.10 eV below HSE06's conduction-band bottom.", "At a charge of +4, it has 6 O at 1.96 to 2.01 Å. At a charge of +3, with one unpaired electron and 58% of the atoms' spin on one Pt, it has 6 O at 1.96 to 2.30 Å. At a charge of +2, it has 4 O at 1.96 to 2.08 Å. At a charge of +1, with one unpaired electron and 66% of the atoms' spin on one Pt, it has 4 O at 2.01 to 2.36 Å and 1 Si at 2.43 Å. At a charge of 0, it has 2 O at 2.00 Å and 2 Si at 2.37 Å.", "At a charge of −4 it can rearrange, but the best such structure that was found misses being stable by 0.03 eV where it comes nearest: it has 2 Si at 2.34 Å, 4 O at 2.52 to 2.68 Å and 4 Zr at 2.71 to 3.01 Å, and 2 O atoms have moved 1.4 Å away from it.", "The defect's own relaxation in DD-RSH-CAM gained 0.16 eV at +4, 0.10 eV at +3, 0.09 eV at +2, 0.07 eV at +1, 0.06 eV at 0, 0.21 eV at −1, 0.11 eV at −2, 0.13 eV at −3 and 0.11 eV at −4.", "At a charge of +2 the defect can capture an electron from the conduction-band bottom, which frees 4.01 eV. The atoms then move, by 2.5 amu^½ Å in mass-weighted distance, and give 1.82 eV to phonons, so the emission peaks at 2.19 eV. Of that relaxation, 0.33 eV is the correction for the cell's size, mostly for the ions' polarisation beyond it. The motion and its forces are only those within the cell. By the forces that set off that motion, the phonons' mean energy is 74 meV, and so the Huang–Rhys factor is 24. That makes the band 0.87 eV wide at half its height in the cold, and 0.92 eV at 300 K. The two states' parabolas cross 0.66 eV up, which is the classical barrier to capture without light. Any error in DD-RSH-CAM's gap passes into these energies. Stiff modes rule the phonons' mean energy, so the Huang–Rhys factor is a lower bound. This isn't the light of a transition within Pt's own d or f shells, which wasn't calculated. This hybrid's light, as it's calculated here, wasn't checked against measurement.", "Where Pt has a partly filled d or f shell, its levels are less sure, since its starting structures and spins come from semilocal functionals, and a hybrid too can misplace such a shell.", "The charges +3 and +1 are stable by 0.12 eV at most, which is within this method's error, so they may not all be stable. In the study in r²SCAN, the last electron at a charge of −3 is bound hardly more deeply, if at all, than one that traps itself in the perfect crystal, which gains 0.57 eV with its self-interaction avoided. So it may belong or pass to the host, and that charge may not be stable.", "The search was cut short on the side of more negative charges, so one that isn't counted may be stable near the conduction band."]}, "run_times": ["HSE06 single point, with a search for lower states, in our DFT code, 2 runs (96 to 97 atoms): 256 to 385 s each on 8 vCPUs (AMD EPYC, Intel Xeon).", "HSE06 relaxation, with a search for lower states, in our DFT code, 10 runs (96 to 97 atoms): 219 to 3,670 s each on 8 vCPUs (AMD EPYC, Intel Xeon).", "HSE06 band edges of the host in our DFT code (12 atoms): 14 s on 16 vCPUs (AMD EPYC).", "HSE06 relaxation of the host's own cell in our DFT code (12 atoms): 37 s on 8 vCPUs (Intel Xeon).", "HSE06 band edges of the host in our DFT code (12 atoms): 145 s on 8 vCPUs (Intel Xeon).", "DD-RSH-CAM single point, with a search for lower states, in our DFT code, 2 runs (96 to 97 atoms): 680 to 788 s each on 8 vCPUs (AMD EPYC).", "DD-RSH-CAM relaxation, with a search for lower states, in our DFT code, 10 runs (96 to 97 atoms): 500 to 5,412 s each on 8 vCPUs (AMD EPYC, Intel Xeon).", "DD-RSH-CAM band edges of the host in our DFT code (12 atoms): 18 s on 16 vCPUs (AMD EPYC).", "DD-RSH-CAM relaxation of the host's own cell in our DFT code (12 atoms): 68 s on 8 vCPUs (AMD EPYC).", "DD-RSH-CAM band edges of the host in our DFT code (12 atoms): 216 s on 8 vCPUs (Intel Xeon).", "HSE06 single point of a reference in our DFT code (1 atoms): 17 s on 8 vCPUs (AMD EPYC).", "r²SCAN single point, with a search for lower states, in our DFT code, 9 runs (96 to 97 atoms): 46 to 211 s each on 8 vCPUs (AMD EPYC, Intel Xeon).", "r²SCAN single point of a reference in our DFT code (1 atoms): 3 s on 8 vCPUs (AMD EPYC).", "G₀W₀ of the host in our DFT code (12 atoms): 22 s on 16 vCPUs (AMD EPYC).", "G₀W₀ of a doped supercell in our DFT code, 5 runs (97 atoms): 76 to 135 s each on 16 vCPUs (AMD EPYC, Intel Xeon)."]}